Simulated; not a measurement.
{"formula": "CoGaAl2", "space_group": "Cmcm", "property": "Bader charges", "method": {"name": "r²SCAN, with Bader's analysis of the density", "program": "our DFT code", "known_error": "In our tests on over 100 crystals, our DFT code's and VASP's mean charges of an element differed by 0.01 e in the median, and by about 0.3 e at most, in perchlorates, where our DFT code's match a calculation with all the electrons."}, "notes": ["A Bader charge is not an oxidation state: in a salt it's usually smaller, and in an alloy it also counts how the atoms share the space.", "Our own script averages the atoms' charges, and gives any maximum of the density on a bond between two like atoms of a non-metal or metalloid to those atoms.", "Electrons between the atoms, as in an electride, count as an atom's unless the density has a maximum there.", "The remaining notes are on the crystal's structure and ground state.", "r²SCAN puts the magnetic metals Cr, Fe and Co too low in energy beside many of their compounds, so one that has been made can seem unstable, most of all where that element is among its competing phases.", "r²SCAN can give a metal moments that are too large, or that the real one lacks, and can choose the wrong order."], "values": {"mean_charges_e": {"Co": -2.46, "Ga": -0.08, "Al": 1.27}, "mean_basin_volumes_Å3": {"Co": 21.2, "Ga": 15.6, "Al": 9.3}}, "structure": {"cell": {"a": 2.981, "b": 9.181, "c": 8.095}, "sites": [["Co", "4c", 0, 0.2416, 0.25], ["Ga", "4c", 0, 0.957, 0.25], ["Al", "8f", 0, 0.3613, 0.5431]], "relaxed_in": "r²SCAN", "starting_structure": "a calculated one from the Alexandria database"}, "ground_state": {"method": "r²SCAN", "program": "our DFT code", "energy_above_hull_meV_per_atom": 98, "magnetic_order": "antiferromagnetic"}, "run_times": {"this_property": ["Our DFT code, r²SCAN single point with Bader charges (8 atoms, 768 k-points, spin-polarised): 45 s on 16 vCPUs (AMD EPYC)."]}}